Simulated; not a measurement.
{"formula": "LiYAsH", "space_group": "P4/nmm", "property": "Bader charges", "method": {"name": "r²SCAN, with Bader's analysis of the density", "program": "our DFT code", "known_error": "In our tests on over 100 crystals, our DFT code's and VASP's mean charges of an element differed by 0.01 e in the median, and by about 0.3 e at most, in perchlorates, where our DFT code's match a calculation with all the electrons."}, "notes": ["A Bader charge is not an oxidation state: in a salt it's usually smaller, and in an alloy it also counts how the atoms share the space.", "Our own script averages the atoms' charges, and gives any maximum of the density on a bond between two like atoms of a non-metal or metalloid to those atoms."], "values": {"mean_charges_e": {"Li": 0.85, "Y": 1.86, "As": -1.99, "H": -0.72}, "mean_basin_volumes_Å3": {"Li": 3.5, "Y": 15.1, "As": 35.1, "H": 8.4}}, "structure": {"origin_choice": 2, "cell": {"a": 3.857, "c": 8.337}, "sites": [["Li", "2a", 0.75, 0.25, 0], ["Y", "2c", 0.25, 0.25, 0.3469], ["As", "2c", 0.25, 0.25, 0.7954], ["H", "2b", 0.75, 0.25, 0.5]], "relaxed_in": "r²SCAN", "starting_structure": "a calculated one, made by putting other elements into a structure from the Materials Project or the Crystallography Open Database and relaxing it with the learned potential PET-OMat"}, "ground_state": {"method": "r²SCAN", "program": "our DFT code", "energy_above_hull_meV_per_atom": 35, "magnetic_order": "none"}, "notes_on_the_results": {"notes": ["The remaining notes are on the crystal's structure and ground state.", "At its size, the gap in r²SCAN is typically 20 to 40% too narrow, by our tests, and can be under half the real one."]}, "run_times": {"this_property": ["Our DFT code, r²SCAN single point with Bader charges (8 atoms, 294 k-points): 12 s on 4 vCPUs (Intel Xeon)."]}}